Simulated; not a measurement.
{"formula": "ScNbGaC", "space_group": "P-6m2", "property": "optical response and colour of a metal", "method": {"name": "r²SCAN", "program": "dft", "known_error": "In our tests on 21 metals, its reflectance near 633 nm missed the measured one by 4 percentage points in the median, but by 19 to 28 in copper, TiN and AuAl₂, and in an earlier test by 38 in VN."}, "notes": ["The spectrum is that of independent particles, without local fields or spin–orbit coupling. The free electrons' damping isn't calculated, but taken as 0.1 eV. The transitions between bands are smeared by 0.1 eV, and their lifetimes, which would smooth peaks and dips, are left out.", "A reflectance is a flat surface's at normal incidence, and the colour is that of its mirror reflection in daylight. They and ε are means over polarisations. The film is free-standing and has that mean ε, and the sunlight is AM1.5G. The sphere is far smaller than the wavelength, and a value for a range is a mean over photon energy.", "The lowest plasmon is taken as the first energy at which ε₁ rises through zero with an ε₂ under 2, or under 5 if that zero is sharp. The strongest peak of energy loss can lie far higher. Over 8 eV ε₁ often grazes zero, so the plasmon can be many eV wide, and another zero could have counted. Its energy hasn't been tested against measurement."], "structure": {"cell": {"a": 3.187, "c": 14.039}, "sites": [["Sc", "2g", 0, 0, 0.3316], ["Nb", "2h", "1/3", "2/3", 0.1549], ["Ga", "1a", 0, 0, 0], ["Ga", "1d", "1/3", "2/3", 0.5], ["C", "2i", "2/3", "1/3", 0.2382]], "relaxed_in": "r²SCAN", "starting_structure": "a calculated one, made by putting other elements into a structure from the Materials Project or the Crystallography Open Database and relaxing it with the learned potential PET-OMat"}, "values": {"unscreened_plasma_energy_of_free_electrons_eV": 3.87, "least_unscreened_plasma_energy_over_polarisations_eV": 1.29, "polarisation_of_plasmon_and_onset": "across c", "lowest_plasmon_eV": 15.76, "interband_onset_eV": null, "reflectance_percent": {"450 nm": 47, "550 nm": 50, "633 nm": 55, "650 nm": 56}, "permittivity_at_633_nm": {"ε1": -0.83, "ε2": 20}, "interband_ε2": {"0.5 eV": 24, "0.75 eV": 16, "1 eV": 19, "1.25 eV": 29, "1.5 eV": 28, "2 eV": 19, "3 eV": 12, "5 eV": 9.2}, "plasmonic_quality_−ε1/ε2_at_633_nm": 0.04, "colour_CIELAB": {"L*": 77, "a*": 1, "b*": 3, "C*": 4}, "sunlight_absorbed_by_an_opaque_piece_percent": 46, "daylight_through_a_10_nm_film_percent": 26, "width_of_hyperbolic_range_eV": 0.02, "absorption_of_a_small_sphere_in_water_um2_per_um3": {"400 to 700 nm": 15, "700 to 1350 nm": 4.0}, "mean_interband_ε2_from_800_to_2500_nm": 22}, "ground_state": {"method": "r²SCAN", "program": "dft", "energy_above_hull_meV_per_atom": 41, "magnetic_order": "none"}, "notes_on_the_results": {"notes": ["The free electrons' plasma energy is 3.87 eV (4.6 across c and 1.3 along c). The plasmon is given for light polarised across c, where the crystal conducts best. That polarisation's ε₁ first rises through zero at 0.86 eV, but with an ε₂ of 21 that is too damped to count as a plasmon. The lowest zero that is sharp, or has little loss, is the plasmon at 15.76 eV.", "Up to 8 eV, the mean ε₂ of the transitions between bands has a local peak of 31 at 1.4 eV. For light polarised across c, the ε₂ of the transitions between bands is already over 1 at 0.3 eV, the lowest energy that is looked at, so no onset is given. A clear window, in which it stays under 1 just above the plasmon, is looked for only where the plasmon lies under 5 eV.", "At 633 nm, by axis, ε is −4.7 + 21i across c and 7.0 + 17i along c. Depending on the polarisation, it reflects 59% across c and 46% along c, a contrast of 13 points.", "The absorption of a small sphere of it in water has no strong, clear peak between 0.5 and 5 eV, but rises to 53 μm² per μm³ by 5 eV. The sphere's plasmon needs ε₁ near −3.5 and a small ε₂.", "From 1.70 eV to 3.09 eV, ε₁ is negative for one polarisation and positive for another, and that is the widest of several such stretches. But to count as hyperbolic it has to be larger in size than ε₂ in both, and no such range is 0.05 eV wide. Within that stretch it comes nearest at 2.64 eV, where ε is −4.2 + 14i across c and 5.2 + 13i along c."]}, "run_times": {"this_property": ["r²SCAN single point with independent-particle optics (8 atoms, 588 k-points, 101 bands, k·p interpolation between the k-points): 86 s on 4 vCPUs (AMD EPYC)."]}}